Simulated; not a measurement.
{"formula": "CaNiCoF6", "space_group": "P4_2nm", "property": "a calculation that gave no result", "of": {"calculation": "piezoelectricity"}, "method": {"name": "piezoelectricity, for the crystal as relaxed in r²SCAN+U (U = 2.4 eV on Ni and 2.3 eV on Co)", "program": "dft"}, "notes": ["Perturbation theory here doesn't take r²SCAN+U with spin. So this calculation moves atoms for the vibrations and the Born charges, and takes the electronic permittivity from HSE06, or failing that from PBEsol. It also repeats the whole in PBEsol, for comparison.", "The remaining notes are on the crystal's structure and ground state.", "In our tests on five chlorides and bromides, the gap in r²SCAN with a U was up to 1.5 eV too narrow. We have tested no fluoride, whose gap may be several eV too narrow.", "r²SCAN+U can choose the wrong magnetic order, or give one to a crystal that really has none."], "structure": {"cell": {"a": 4.86, "c": 9.736}, "sites": [["Ca", "2a", 0, 0, 0], ["Ni", "2a", 0, 0, 0.3329], ["Co", "2a", 0, 0, 0.6681], ["F", "4c", 0.1794, 0.1794, 0.4978], ["F", "4c", 0.2036, 0.2036, 0.1806], ["F", "4c", 0.2072, 0.2072, 0.8228]], "relaxed_in": "r²SCAN+U (U = 2.4 eV on Ni and 2.3 eV on Co)", "starting_structure": "a calculated one from the Alexandria database"}, "ground_state": {"method": "r²SCAN+U", "program": "dft", "energy_above_hull_meV_per_atom": 45, "magnetic_order": "ferrimagnetic"}, "notes_on_the_results": {"notes": ["Under a small strain the magnetic atoms' orbitals changed their filling, so the response couldn't be followed."]}, "run_times": {"this_calculation": ["r²SCAN+U finite-difference Γ-point phonons with their ground state (18 atoms, 75 k-points, spin-polarised): 5.6 min on 16 vCPUs (Intel Xeon).", "r²SCAN+U single point with Berry-phase polarisation, 8 runs (18 atoms, 75 k-points, spin-polarised): 21 to 32 s each on 4 vCPUs (AMD EPYC), summing to 3.9 min.", "r²SCAN+U single point with Berry-phase polarisation, 16 runs (18 atoms, 75 k-points, spin-polarised): 12 to 64 s each on 16 vCPUs, summing to 7.8 min.", "HSE06 single point (18 atoms, 18 k-points, spin-polarised): 70 s on 16 vCPUs (AMD EPYC).", "HSE06 DFPT permittivity and Born charges with their ground state (18 atoms, 18 k-points, further k-points of its own for the field's response, spin-polarised): 3.2 min on 16 vCPUs (AMD EPYC).", "Together these used 5.0 vCPU-hours."]}}